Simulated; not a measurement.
{"formula": "SrAl2Ge2", "space_group": "P-3m1", "property": "relaxed structure and formation energy", "method": {"name": "r²SCAN", "program": "dft", "known_error": "On alloys and other crystals with few anions or none in our tests, it missed measured formation enthalpies by 0.05 eV per atom and volumes by 1.5% on average."}, "notes": ["A learned potential took the relaxation's first steps, and DFT finished it. No distortion of lower symmetry was looked for, except any that an order of spins or orbitals brings, so the crystal may be unstable against one.", "The hull is built from a list of measured and predicted phases of these elements, in the same method. Most of those were relaxed by a learned potential and then loosely by DFT, which in a few left the potential's cell as it was.", "The formation energy is relative to fcc Sr (ferromagnetic in r²SCAN, unlike the real metal; the moments lower it by about 8 meV per atom), fcc Al and diamond Ge."], "caution": "Some of these results are doubtful; see the notes after them.", "structure": {"cell": {"a": 4.226, "c": 7.47}, "sites": [["Sr", "1a", 0, 0, 0], ["Al", "2d", "1/3", "2/3", 0.3763], ["Ge", "2d", "1/3", "2/3", 0.7266]], "relaxed_in": "r²SCAN", "before_relaxation": {"source": "a calculated one from the Materials Project", "space_group": "P-3m1", "cell": {"a": 4.228, "c": 7.471}, "sites": [["Sr", "1a", 0, 0, 0], ["Al", "2d", "1/3", "2/3", 0.3761], ["Ge", "2d", "1/3", "2/3", 0.726]]}}, "values": {"formation_energy_eV_per_atom": -0.489, "energy_above_hull_meV_per_atom": 0, "cohesive_energy_eV_per_atom": 3.84, "band_gap_eV": 0.0, "states_at_fermi_level_per_eV_per_atom": 0.05, "unenhanced_sommerfeld_coefficient_mJ_per_K2_per_mol_of_atoms": 0.12, "density_g_per_cm3": 4.12, "volume_Å3_per_atom": 23.11, "magnetic_order": "none", "dimensions_of_bonding": 3, "is_polar": false, "nearest_neighbours_Å": {"Al–Ge": 2.56, "Sr–Ge": 3.18}, "neighbours": {"Sr": "6 Ge at 3.18 Å [octahedron, angles 83 to 97°]", "Al": "4 Ge (3 at 2.56 and 1 at 2.62 Å) and 3 Al at 3.06 Å", "Ge": "4 Al (3 at 2.56 and 1 at 2.62 Å) and 3 Sr at 3.18 Å"}, "shortest_distances_of_other_pairs_Å": {"Sr–Al": 3.72}, "lowest_mixture_of_other_formulas": [{"formula": "Sr2Al2Ge3", "space_group": "C2/m", "share_of_atoms": 0.7, "formation_energy_eV_per_atom": -0.527, "structure_is_from": "Alexandria"}, {"formula": "Al", "share_of_atoms": 0.2}, {"formula": "Ge", "share_of_atoms": 0.1}], "energy_above_that_mixture_meV_per_atom": -121}, "notes_on_the_results": {"notes": ["The states at the Fermi level are averaged over about 0.1 eV. Its bands overlap so little that this average may be what gives it most of them, so they and the Sommerfeld coefficient are only rough.", "Learned potentials relaxed some other structures of this formula and put them higher, and DFT didn't calculate them, so one may still be lower. The nearest are in space groups Pnma and I4/mmm, and are estimated to lie about 45 and 75 meV per atom higher.", "The relaxed crystal is itself among the listed phases, one from the Materials Project, and the Materials Project or the COD lists a sample in its space group.", "No moments survive from a start with parallel spins.", "It has no gap, as the valence and conduction bands overlap, by at least 0.14 eV.", "Its bands, in r²SCAN, touch or overlap only slightly, and that functional can close a real gap."]}, "run_times": {"relaxation_and_ground_state": ["r²SCAN single point, 4 runs (5 atoms): from 4 s (375 k-points, light settings) to 13 s (375 k-points, spin-polarised, light settings) on 4 vCPUs, summing to 28 s.", "r²SCAN relaxation (5 atoms, 375 k-points, 4 steps): 13 s on 4 vCPUs (Intel Xeon 6975P-C).", "r²SCAN single point with band energies, 3 runs (5 atoms, 450 k-points): from 4 s (bands at 11 k-points) to 25 s (bands at 777 k-points) on 4 vCPUs, summing to 53 s.", "Together these used 6.3 vCPU-minutes."]}}